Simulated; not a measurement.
{"formula": "Rh3Se8", "space_group": "R-3", "property": "Bader charges", "method": {"name": "r²SCAN, with Bader's analysis of the density", "program": "our DFT code", "known_error": "In our tests on over 100 crystals, our DFT code's and VASP's mean charges of an element differed by 0.01 e in the median, and by about 0.3 e at most, in perchlorates, where our DFT code's match a calculation with all the electrons."}, "notes": ["A Bader charge is not an oxidation state: in a salt it's usually smaller, and in an alloy it also counts how the atoms share the space.", "Our own script averages the atoms' charges, and gives any maximum of the density on a bond between two like atoms of a non-metal or metalloid to those atoms.", "Electrons between the atoms, as in an electride, count as an atom's unless the density has a maximum there."], "values": {"mean_charges_e": {"Rh": 0.28, "Se": -0.1}, "mean_basin_volumes_Å3": {"Rh": 15.8, "Se": 21.4}}, "structure": {"cell": {"a": 8.569, "c": 10.288}, "sites": [["Rh", "9d", 0.5, 0, 0.5], ["Se", "6c", 0, 0, 0.1204], ["Se", "18f", 0.0142, 0.2588, 0.373]], "relaxed_in": "r²SCAN", "starting_structure": "a measured one from the Crystallography Open Database"}, "ground_state": {"method": "r²SCAN", "program": "our DFT code", "energy_above_hull_meV_per_atom": 0, "magnetic_order": "none"}, "run_times": {"this_property": ["Our DFT code, r²SCAN single point with Bader charges (11 atoms, 432 k-points): 13 s on 16 vCPUs (AMD EPYC)."]}}